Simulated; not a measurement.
{"series": "On MgF₂(110), Al(CH₃)₂L hands one L to one Mg atom, and leaves with one of the surface's halogen atoms", "what_changes": "the ligand L", "about": "These values are gathered from the members' own records, and the series may have further members that aren't given here. A pair of members is compared in the methods that have both. The methods disagree on it if two put it in opposite orders, each by more than any stated margin, and it's otherwise too close to tell if one is within that margin. Signs are counted likewise. A percentage is null where the mean size is within the margin. Agreement between methods doesn't show that they're right.", "quantities": [{"quantity": "the adsorption energy, in eV", "methods_and_checks": ["A model of a step in thermal atomic layer etching. Materials and reagents are varied systematically, so this pair needn't be a known or workable etch. A star marks what is bound to the surface. Each gas is the one written molecule, though some would condense or form dimers, as those of Al and Ga do strongly. Plane-wave PAW DFT on slabs in the DFT code, with no zero-point terms. A learned potential proposed the structures, r²SCAN+rVV10 converged them, and any other method is a single point on those. This sort missed our check against the temperatures at which chlorosilanes begin to exchange Cl for F on fluoride powders, which tests only an order. Over 14 cases, the path's highest point over the free reagent in r²SCAN+rVV10 put 16 of 22 like pairs (73%) in the measured order, where the mark was 75% and chance gives 50%. No other reagent or sort of surface was tested. Si(CH₃)₄, which doesn't react, lay above SiCl₄ on 5 of the 5 fluorides that have both values, where the mark was 5 of 6. No single step's measured barrier was found. RPBE has no dispersion term, so can put a state that dispersion binds, as it does a large adsorbed molecule, far too high. The methods' agreement is therefore also counted without it. A search with twice the effort and another seed led DFT to a highest saddle or a product over 0.1 eV lower in 8 of 28 repeated cases (by up to 1.19 eV), and to another sort of outcome in 3. On bare oxides alone, it found a lower one in 4 of 7. "], "members": [{"member": "CH₃", "note": "F* + Al(CH₃)₃ → CH₃* + AlF(CH₃)₂. The gas is bound as an adduct, by its Al to the surface's F.", "r²SCAN+rVV10": -1.47, "HSE06-D3(BJ)": -1.41, "rev-vdW-DF2": -1.11, "RPBE": -0.03, "ωB97M-V": -1.4}, {"member": "Cl", "note": "F* + AlCl(CH₃)₂ → Cl* + AlF(CH₃)₂. The gas is bound as an adduct, by its Al to the surface's F. Once the gas had left, the ligand moved to another atom. Its own record lists a doubt.", "r²SCAN+rVV10": -1.97, "HSE06-D3(BJ)": -1.99, "rev-vdW-DF2": -1.68, "RPBE": -0.87, "ωB97M-V": -1.91}], "agreement": {"margin": 0.03, "all methods but RPBE": {"on_each_member's_sign": {"agree": 2, "disagree": 0}, "on_each_pair's_order": {"agree": 1, "disagree": 0}}, "all methods": {"on_each_member's_sign": {"agree": 1, "disagree": 0, "too_close_to_tell": 1}, "on_each_pair's_order": {"agree": 1, "disagree": 0}}, "HSE06-D3(BJ) against r²SCAN+rVV10": {"on_each_member's_sign": {"agree": 2, "disagree": 0}, "on_each_pair's_order": {"agree": 1, "disagree": 0}, "mean_difference": 0.02, "mean_absolute_difference_as_percent_of_the_mean_size": 2.3, "mean_absolute_difference_in_changes_between_members_as_percent_of_their_mean_size": 16.0}, "rev-vdW-DF2 against r²SCAN+rVV10": {"on_each_member's_sign": {"agree": 2, "disagree": 0}, "on_each_pair's_order": {"agree": 1, "disagree": 0}, "mean_difference": 0.325, "mean_absolute_difference_as_percent_of_the_mean_size": 18.9, "mean_absolute_difference_in_changes_between_members_as_percent_of_their_mean_size": 14.0}, "ωB97M-V against r²SCAN+rVV10": {"on_each_member's_sign": {"agree": 2, "disagree": 0}, "on_each_pair's_order": {"agree": 1, "disagree": 0}, "mean_difference": 0.065, "mean_absolute_difference_as_percent_of_the_mean_size": 3.8, "mean_absolute_difference_in_changes_between_members_as_percent_of_their_mean_size": 2.0}, "RPBE against r²SCAN+rVV10": {"on_each_member's_sign": {"agree": 1, "disagree": 0, "too_close_to_tell": 1}, "on_each_pair's_order": {"agree": 1, "disagree": 0}, "mean_difference": 1.27, "mean_absolute_difference_as_percent_of_the_mean_size": 73.8, "mean_absolute_difference_in_changes_between_members_as_percent_of_their_mean_size": 68.0}}}, {"quantity": "the reaction energy, in eV", "methods_and_checks": ["A model of a step in thermal atomic layer etching. Materials and reagents are varied systematically, so this pair needn't be a known or workable etch. A star marks what is bound to the surface. Each gas is the one written molecule, though some would condense or form dimers, as those of Al and Ga do strongly. Plane-wave PAW DFT on slabs in the DFT code, with no zero-point terms. A learned potential proposed the structures, r²SCAN+rVV10 converged them, and any other method is a single point on those. This sort missed our check against the temperatures at which chlorosilanes begin to exchange Cl for F on fluoride powders, which tests only an order. Over 14 cases, the path's highest point over the free reagent in r²SCAN+rVV10 put 16 of 22 like pairs (73%) in the measured order, where the mark was 75% and chance gives 50%. No other reagent or sort of surface was tested. Si(CH₃)₄, which doesn't react, lay above SiCl₄ on 5 of the 5 fluorides that have both values, where the mark was 5 of 6. No single step's measured barrier was found. RPBE has no dispersion term, so can put a state that dispersion binds, as it does a large adsorbed molecule, far too high. The methods' agreement is therefore also counted without it. A search with twice the effort and another seed led DFT to a highest saddle or a product over 0.1 eV lower in 8 of 28 repeated cases (by up to 1.19 eV), and to another sort of outcome in 3. On bare oxides alone, it found a lower one in 4 of 7. "], "members": [{"member": "CH₃", "note": "F* + Al(CH₃)₃ → CH₃* + AlF(CH₃)₂. ", "r²SCAN+rVV10": 1.4, "HSE06-D3(BJ)": 1.37, "rev-vdW-DF2": 1.37, "RPBE": 1.51, "ωB97M-V": 1.38}, {"member": "Cl", "note": "F* + AlCl(CH₃)₂ → Cl* + AlF(CH₃)₂. Once the gas had left, the ligand moved to another atom. A first search with the ligand held on the reacting atom put it 0.5 eV higher in r²SCAN+rVV10. Its own record lists a doubt.", "r²SCAN+rVV10": 0.13, "HSE06-D3(BJ)": 0.08, "rev-vdW-DF2": 0.17, "RPBE": 0.32, "ωB97M-V": 0.1}], "agreement": {"margin": 0.03, "all methods but RPBE": {"on_each_member's_sign": {"agree": 2, "disagree": 0}, "on_each_pair's_order": {"agree": 1, "disagree": 0}}, "all methods": {"on_each_member's_sign": {"agree": 2, "disagree": 0}, "on_each_pair's_order": {"agree": 1, "disagree": 0}}, "HSE06-D3(BJ) against r²SCAN+rVV10": {"on_each_member's_sign": {"agree": 2, "disagree": 0}, "on_each_pair's_order": {"agree": 1, "disagree": 0}, "mean_difference": -0.04, "mean_absolute_difference_as_percent_of_the_mean_size": 5.2, "mean_absolute_difference_in_changes_between_members_as_percent_of_their_mean_size": 1.6}, "rev-vdW-DF2 against r²SCAN+rVV10": {"on_each_member's_sign": {"agree": 2, "disagree": 0}, "on_each_pair's_order": {"agree": 1, "disagree": 0}, "mean_difference": 0.005, "mean_absolute_difference_as_percent_of_the_mean_size": 4.6, "mean_absolute_difference_in_changes_between_members_as_percent_of_their_mean_size": 5.5}, "ωB97M-V against r²SCAN+rVV10": {"on_each_member's_sign": {"agree": 2, "disagree": 0}, "on_each_pair's_order": {"agree": 1, "disagree": 0}, "mean_difference": -0.025, "mean_absolute_difference_as_percent_of_the_mean_size": 3.3, "mean_absolute_difference_in_changes_between_members_as_percent_of_their_mean_size": 0.8}, "RPBE against r²SCAN+rVV10": {"on_each_member's_sign": {"agree": 2, "disagree": 0}, "on_each_pair's_order": {"agree": 1, "disagree": 0}, "mean_difference": 0.15, "mean_absolute_difference_as_percent_of_the_mean_size": 19.6, "mean_absolute_difference_in_changes_between_members_as_percent_of_their_mean_size": 6.3}}}]}